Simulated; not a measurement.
{"formula": "GaAl3O6", "space_group": "R-3", "property": "surface energy and band edges", "of": {"face": "(1 0 -1 4)", "termination": "4 O, with GaAl3 at 0.35 Å beneath it as cut"}, "method": {"name": "r²SCAN on a slab, with HSE06 for the band edges that are marked so", "program": "dft", "known_error": "In our tests on ten faces, ionisation energies were on average 0.4 eV off in HSE06 and 0.8 in r²SCAN, and up to 1.1 and 1.7 too low (MgO), and seven faces' affinities 0.3 and 0.4 eV off on average, and up to 0.9 and 1.2; the surface energy is untested."}, "notes": ["The band edges are the crystal's own, and leave out the face's states in the gap.", "The cut breaks 12.0 Al–O (1.86 to 1.87 Å) and 4.0 Ga–O (1.91 Å) bonds per nm², for the two new faces together.", "The slab is bare and stoichiometric. A learned potential (PET-OMat) chose its cut and starting positions, from which r²SCAN relaxed it, with its middle held. A reconstruction may have been missed.", "The remaining notes are on the crystal's structure and ground state.", "The gap in r²SCAN is typically 20 to 30% too narrow, by our tests."], "structure": {"cell": {"a": 4.816, "c": 26.233}, "sites": [["Ga", "6c", 0, 0, 0.0722], ["Al", "6c", 0, 0, 0.1751], ["Al", "6c", 0, 0, 0.3246], ["Al", "6c", 0, 0, 0.4272], ["O", "18f", 0.0011, 0.3114, 0.1259], ["O", "18f", 0.0115, 0.7051, 0.3746]], "relaxed_in": "r²SCAN", "starting_structure": "an ordered model of a disordered alloy, made by putting other elements into a structure from the Materials Project or the Crystallography Open Database and relaxing it with the learned potential PET-OMat", "slab": {"atoms": 100, "thickness_A": 17.6, "surface_cell": {"a": 4.82, "b": 10.36, "gamma": 90.0}}}, "values": {"surface_energy_J_per_m2": 1.82, "ionisation_energy_eV": 7.27, "electron_affinity_eV": 1.44, "ionisation_energy_hse06_eV": 7.98, "electron_affinity_hse06_eV": 1.1, "gap_at_face_eV": 4.26, "filled_surface_states_above_valence_top_eV": 0.63, "empty_surface_states_below_conduction_bottom_eV": 0.94, "tensile_surface_stress_averaged_over_directions_N_per_m": 0.9, "outer_atoms_move_out_from_slab_middle_A": {"O": -0.04}}, "ground_state": {"method": "r²SCAN", "program": "dft", "energy_above_hull_meV_per_atom": 13, "magnetic_order": "none"}, "run_times": {"this_property": ["The learned potential PET-OMat, first guess at the structure, which DFT may not use (20 atoms): 9 s on 4 vCPUs (AMD EPYC).", "The learned potential PET-OMat, screening and relaxations of candidate slabs, 4 runs: from 84 s (at most 128 atoms, 1 face) to 6.2 min (at most 128 atoms, 12 faces) on 16 vCPUs (Intel Xeon), summing to 13 min.", "r²SCAN single point, 11 runs (cell with vacuum): from 7 s (60 atoms, 6 k-points) to 31 s (100 atoms, 15 k-points) on 16 vCPUs (AMD EPYC), summing to 2.7 min.", "r²SCAN single point, 5 runs: from 10 s (20 atoms, 70 k-points) to 21 s (40 atoms, 25 k-points, cell with vacuum) on 4 vCPUs (AMD EPYC), summing to 69 s.", "r²SCAN relaxation in a fixed cell, 8 runs (cell with vacuum): from 11 s (40 atoms, 16 k-points, 5 steps) to 32 s (100 atoms, 8 k-points, 5 steps) on 16 vCPUs (AMD EPYC), summing to 3.0 min.", "r²SCAN single point with band energies, 4 runs (cell with vacuum): from 21 s (60 atoms, 25 k-points, bands at 14 k-points) to 69 s (100 atoms, 10 k-points, bands at 22 k-points) on 16 vCPUs (AMD EPYC), summing to 3.4 min.", "r²SCAN single point with band energies, 2 runs (20 atoms, bands at 1 k-point): 5 s (49 k-points) and 6 s (32 k-points) on 4 vCPUs (AMD EPYC).", "HSE06 single point with band energies (20 atoms, 32 k-points, bands at 1 k-point): 14 s on 16 vCPUs (AMD EPYC).", "HSE06 single point, 4 runs (cell with vacuum): from 76 s (40 atoms, 9 k-points) to 6.9 min (60 atoms, 6 k-points) on 16 vCPUs (AMD EPYC), summing to 21 min.", "Together these used 12 vCPU-hours.", "These runs were for 4 cuts of its faces together."]}}